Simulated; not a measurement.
{"formula": "C9H7I2Mo", "space_group": "P-1", "property": "Bader charges", "method": {"name": "r²SCAN+rVV10, with Bader's analysis of the density", "program": "our DFT code", "known_error": "In our tests on over 100 crystals, our DFT code's and VASP's mean charges of an element differed by 0.01 e in the median, and by about 0.3 e at most, in perchlorates, where our DFT code's match a calculation with all the electrons."}, "notes": ["Sites are numbered by element in the order of the structure's list, and are given only where an element's atoms differ by 0.05 e or more.", "A Bader charge is not an oxidation state: in a salt it's usually smaller, and in an alloy it also counts how the atoms share the space.", "Our own script averages the atoms' charges, and gives any maximum of the density on a bond between two like atoms of a non-metal or metalloid to those atoms.", "The values leave out spin–orbit coupling."], "caution": "The crystal's structure or ground state is in some doubt; see the notes after the results.", "structure": {"cell": {"a": 7.962, "b": 8.438, "c": 8.625, "alpha": 102.43, "beta": 117.06, "gamma": 92.43}, "sites": [["Mo", "2i", 0.0374, 0.3956, 0.3797], ["C", "2i", 0.0107, 0.8776, 0.8144], ["C", "2i", 0.0544, 0.7635, 0.9239], ["C", "2i", 0.1093, 0.3631, 0.1548], ["C", "2i", 0.1469, 0.0168, 0.8625], ["C", "2i", 0.1785, 0.18, 0.334], ["C", "2i", 0.2362, 0.7887, 0.0775], ["C", "2i", 0.2578, 0.3226, 0.3084], ["C", "2i", 0.3172, 0.0421, 0.0176], ["C", "2i", 0.3624, 0.9275, 0.1234], ["H", "2i", 0.113, 0.1044, 0.7813], ["H", "2i", 0.1263, 0.458, 0.0948], ["H", "2i", 0.254, 0.1159, 0.4348], ["H", "2i", 0.273, 0.7021, 0.1595], ["H", "2i", 0.4053, 0.3813, 0.3824], ["H", "2i", 0.4205, 0.1516, 0.0613], ["H", "2i", 0.5009, 0.9507, 0.2426], ["I", "2i", 0.1901, 0.7344, 0.4902], ["I", "2i", 0.2914, 0.4493, 0.7525]], "relaxed_in": "r²SCAN+rVV10", "starting_structure": "a measured one from the Crystallography Open Database"}, "values": {"mean_charges_e": {"Mo": 1.1, "C": -0.09, "H": 0.07, "I": -0.39}, "charges_of_unlike_sites_e": {"C1": -0.11, "C2": -0.12, "C3": -0.18, "C4": -0.02, "C5": -0.17, "C6": -0.02, "C7": -0.18, "C8": -0.02, "C9": -0.02}, "mean_basin_volumes_Å3": {"Mo": 14.8, "C": 10.3, "H": 6.9, "I": 44.6}}, "ground_state": {"method": "r²SCAN+rVV10", "program": "our DFT code", "energy_above_hull_meV_per_atom": 178, "magnetic_order": "none"}, "notes_on_the_results": {"notes": ["The remaining notes are on the crystal's structure and ground state.", "In our tests on crystals of molecules, so narrow a gap in r²SCAN+rVV10 was typically 25 to 40% narrower than HSE06's."]}, "run_times": {"this_property": ["Our DFT code, r²SCAN+rVV10 single point with Bader charges (38 atoms, 100 k-points): 33 s on 16 vCPUs (AMD EPYC)."]}}